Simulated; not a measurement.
{"formula": "LiSr2OsN4", "space_group": "P2_1/m", "property": "relaxed structure and formation energy", "method": {"name": "r²SCAN", "program": "dft", "known_error": "On compounds other than oxides and halides in our tests, it missed measured formation enthalpies by 0.06 eV per atom and volumes by 1.6% on average. Its competing phases and elements may have used any of our builds. Put on one zero, their energies agreed within 0.13 meV per atom in nine of ten, but about one magnetic run in fifty ended in another state."}, "notes": ["A learned potential took the relaxation's first steps, and DFT finished it. No distortion of lower symmetry was looked for, except any that an order of spins or orbitals brings, so the crystal may be unstable against one.", "The values with spin–orbit coupling rest on a further run, with no atom moved and the spins started along c. All the others leave it out.", "The hull is built from a list of measured and predicted phases of these elements, in the same method. Most of those were relaxed by a learned potential and then loosely by DFT, which in a few left the potential's cell as it was.", "In our tests the cohesive energies of 22 transition metals missed by 0.4 eV per atom on average, and a compound carries its elements' errors in proportion.", "A label such as Sr1 counts that element's sites, in the structure's order.", "The formation energy is relative to bcc Li, fcc Sr (ferromagnetic in r²SCAN, unlike the real metal; the moments lower that metal by about 8 meV per Sr atom), hcp Os and N₂ molecules.", "Our list of phases has no other structure of this formula, so none was compared.", "Its gap is called direct or indirect in the zone of the magnetic cell, which is twice as large as the crystal's primitive cell and folds its bands.", "r²SCAN can choose the wrong magnetic order, or give one to a crystal that really has none."], "caution": "Some of these results are doubtful; see the notes after them.", "values": {"formation_energy_eV_per_atom": -0.685, "energy_above_hull_meV_per_atom": 0, "cohesive_energy_eV_per_atom": 4.74, "band_gap_eV": 0.15, "gap_is_direct": false, "least_direct_gap_eV": 0.19, "density_g_per_cm3": 6.0, "volume_Å3_per_atom": 14.81, "magnetic_order": "antiferromagnetic", "kind_of_order_is_decided_in_this_method": true, "net_moment_μB_per_formula_unit": 0.0, "formation_energy_with_spin_orbit_eV_per_atom": -0.685, "band_gap_with_spin_orbit_eV": 0.14, "dimensions_of_bonding": 3, "is_polar": false, "nearest_neighbours_Å": {"Os–N": 1.81, "Li–N": 1.98, "Sr–N": 2.61}, "neighbours": {"Li": "4 N (2 at 1.98, 1 at 2.16 and 1 at 2.34 Å) [LiN₄ tetrahedron, uneven bonds, angles 98 to 116°]", "Sr1": "8 N at 2.68 to 3.00 Å", "Sr2": "8 N at 2.61 to 3.05 Å [1 more N at 3.66 Å]", "Os": "4 N (1 at 1.81 and 3 at 1.83 Å) [OsN₄ tetrahedron, angles 102 to 116°]", "N1 and N2": "1 Os at 1.81 to 1.83 Å, 1 Li at 2.16 to 2.34 Å and 4 Sr at 2.67 to 3.05 Å", "N3": "1 Os at 1.83 Å, 1 Li at 1.98 Å and 4 Sr at 2.61 to 2.84 Å"}, "shortest_distances_of_other_pairs_Å": {"Li–Sr": 3.08, "Sr–Os": 3.19, "Li–Os": 3.32, "Sr–Sr": 3.46}, "lowest_mixture_of_other_formulas": [{"formula": "Sr2OsN4", "space_group": "P2_1/m", "share_of_atoms": 0.479, "formation_energy_eV_per_atom": -0.621, "structure_is_from": "Alexandria"}, {"formula": "Sr8Os3N9", "space_group": "P2_1/c", "share_of_atoms": 0.238, "formation_energy_eV_per_atom": -0.726, "structure_is_by_analogy": true}, {"formula": "Li6OsN4", "space_group": "P4_2/nmc", "share_of_atoms": 0.229, "formation_energy_eV_per_atom": -0.513, "structure_is_from": "the Materials Project"}, {"formula": "SrN2", "space_group": "I4/mmm", "share_of_atoms": 0.054, "formation_energy_eV_per_atom": -0.654, "structure_is_from": "the Materials Project"}], "energy_above_that_mixture_meV_per_atom": -62}, "structure": {"cell": {"a": 6.162, "b": 5.824, "c": 6.895, "beta": 106.73}, "sites": [["Li", "2e", 0.1893, 0.25, 0.3117], ["Sr", "2e", 0.7229, 0.25, 0.4303], ["Sr", "2e", 0.7661, 0.25, 0.9414], ["Os", "2e", 0.2258, 0.25, 0.8019], ["N", "2e", 0.3842, 0.25, 0.067], ["N", "2e", 0.3957, 0.25, 0.6237], ["N", "4f", 0.0305, 0.0063, 0.7499]], "relaxed_in": "r²SCAN", "before_relaxation": {"source": "a guess, made by putting other elements into another crystal's structure, and relaxing or resizing it with learned potentials", "space_group": "P2_1/m", "cell": {"a": 6.127, "b": 5.819, "c": 6.89, "beta": 106.41}, "sites": [["Li", "2e", 0.1961, 0.25, 0.3089], ["Sr", "2e", 0.7209, 0.25, 0.4321], ["Sr", "2e", 0.7562, 0.25, 0.9414], ["Os", "2e", 0.2153, 0.25, 0.7991], ["N", "2e", 0.3788, 0.25, 0.0647], ["N", "2e", 0.397, 0.25, 0.626], ["N", "4f", 0.0252, 0.005, 0.7473]]}}, "notes_on_the_results": {"notes": ["Through its 4 N, Li shares edges with 7 Sr, and corners with 2 Sr and 4 Os. Through its 8 N, Sr1 shares faces with 2 Sr, edges with 4 Li, 6 Sr and 3 Os, and corners with 6 Sr and 2 Os. Through its 8 N, Sr2 shares faces with 2 Sr, edges with 3 Li, 6 Sr and 4 Os, and corners with 2 Li and 6 Sr. Through its 4 N, Os shares edges with 7 Sr, and corners with 4 Li and 2 Sr.", "The relaxed crystal is itself among the listed phases, one built by analogy with a form of LiSr₂ReN₄.", "Spin–orbit coupling changes the gap by at most a third, and on average narrows the direct gaps by under a third of the least one, so the bands are taken not to be inverted by it.", "In r²SCAN, a gap as narrow as this crystal's is often half the real one, or less."]}, "run_times": {"relaxation_and_ground_state": ["The learned potential PET-MAD, first guess at the structure, which DFT may not use (16 atoms): 12 s on 4 vCPUs (Intel Xeon).", "r²SCAN single point, 2 runs (16 atoms): 9 s (150 k-points, light settings) and 16 s (40 k-points, spin-polarised) on 4 vCPUs (AMD EPYC).", "r²SCAN single point, 20 runs (spin-polarised): from 11 s (16 atoms, 150 k-points, light settings) to 28 s (16 atoms, 392 k-points) on 16 vCPUs (AMD EPYC), summing to 5.7 min.", "r²SCAN relaxation, 2 runs (spin-polarised): 20 s (16 atoms, 160 k-points, 7 steps) and 31 s (32 atoms, 48 k-points, 8 steps) on 16 vCPUs (AMD EPYC).", "r²SCAN single point with band energies, 4 runs (32 atoms, spin-polarised): from 17 s (32 k-points, bands at 17 k-points) to 65 s (105 k-points, bands at 122 k-points) on 16 vCPUs (AMD EPYC), summing to 2.7 min.", "r²SCAN+SOC single point with band energies, 2 runs (32 atoms, 32 k-points): 55 s (with a search for the band edges over many further k-points) and 57 s (bands at 17 k-points) on 16 vCPUs (AMD EPYC).", "Together these used 3.0 vCPU-hours."]}}